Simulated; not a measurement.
{"material": "P6₃/mmc NiAs(10-10) on I4/mmm TiAl₃(112)", "family": "joints between two conductors", "design": {"substrate": "TiAl3", "film": "NiAs", "fit": 1}, "method": "One abrupt interface between two stoichiometric slabs in vacuum, at 0 K, with the film strained to the substrate. Indices are on the axes of each space group's standard setting. Each crystal was relaxed beforehand in r²SCAN+rVV10 in VASP. The learned potential PET-MAD ranked its faces and endings, and with D3 chose the arrangement, and but for magnetic metals and some other magnets set the film's thinning and inner displacements and each slab's far face, which DFT holds as they are. r²SCAN+rVV10 in our DFT code (PAW, 480 eV, dipole correction) relaxed up to 6 Å on each side of the interface, and the same atoms of each slab alone, for up to three pairs of endings. The values are those of the pair with the highest work of separation less the cost of its two cuts, which is the potential's less what the bare slabs gain in DFT.", "check_against_measurements": {"summary": "The works were compared with published values for 30 pairs. The 6 pairs of solid elements, whose values rest on estimated surface energies, were 0.27 J/m² off (root mean square), but the 24 of a metal on a carbide, nitride or boride, mostly measured as liquid drops and then raised by 28% (the median by which the solid metals' calculated surface energies exceed their liquids' measured surface tensions), were 1.3 J/m² too high on average, and their differences hardly beat predicting none (1.15 against 1.26 J/m²). The work functions of 41 faces, nearly all of elements, were 0.31 eV off, and 0.11 eV too low on average. Works between other compounds, and the distance, are unchecked. About a fifth of the library was added after this comparison: most of its magnets, ordered alloys and semimetals, every crystal of over 24 atoms, and those with Pr, Nd or a noble gas.", "properties": {"work of separation": {"bar": "missed, with an error in a change of 1.18 J/m², against a bar of 0.45 and 1.44 for predicting no change", "least_change_taken_as_resolved": "1.45 J/m²"}, "contact potential": {"bar": "missed, with an error in a change of 0.41 eV, against a bar of 0.30 and 0.82 for predicting no change", "least_change_taken_as_resolved": "0.45 eV"}}}, "warnings": ["Nothing tests how far the two crystals would react in time, or whether this interface could be grown. Other faces, endings or oxygen contents can give very different values."], "substrate": {"formula": "TiAl3", "space_group": "I4/mmm", "lattice_lengths_A": [3.816, 3.816, 8.548], "face": "(112)", "cells_in_the_ending": 1, "outer_planes_before_relaxing": "TiAl₃, TiAl₃ at 2.3 Å", "on_the_relaxed_bare_face": "each element's outermost atom lies at a depth of 0.0 Å for Al and 0.2 Å for Ti", "bare_work_function_eV": 4.23}, "film": {"formula": "NiAs", "space_group": "P6_3/mmc", "lattice_lengths_A": [3.593, 3.593, 4.999], "face": "(10-10)", "cells_in_the_ending": 1, "outer_planes_before_relaxing": "As, Ni₂ at 1.0 Å, As at 2.1 Å", "on_the_relaxed_bare_face": "each element's outermost atom lies at a depth of 0.0 Å for As and 1.0 Å for Ni", "note": "The lattice lengths are the unstrained crystal's, and the bare levels the strained film's.", "bare_work_function_eV": 5.08}, "fit": "3 cells of NiAs(10-10) on 2 of TiAl₃(112), with [0001] along [11-1], in 54.5 Å² and 96 atoms; the film is strained by +1.1% and +0.1% in the plane and −0.5% along its normal", "values": {"work_of_separation_J_per_m2": 2.18, "shortest_distance_across_A": 2.42, "contact_potential_eV": 0.85}, "standard_errors": {}, "definitions": {"work_of_separation_J_per_m2": "The energy to part the interface into two relaxed slabs, with the film still strained.", "shortest_distance_across_A": "The shortest distance between an atom of the substrate and one of the film.", "contact_potential_eV": "The film's work function less the substrate's, on the bare faces that join."}, "search": ["the learned potential PET-MAD, with D3's dispersion, relaxed 32 placings, and has a work of separation of 2.45 J/m² for this one", "TiAl₃ ends, before relaxing and in one cell of its face, in TiAl₃, TiAl₃ at 2.3 Å", "NiAs ends, before relaxing and in one cell of its face, in As, Ni₂ at 1.0 Å, As at 2.1 Å"], "other_endings": [], "bonding": "shortest distance across 2.42 Å (As–Ti, the film's atom first); contacts within 1.17 times their covalent radii and 0.7 Å of both atoms' shortest: As–Ti 5.5 per nm² at 2.42–2.68 Å, As–Al 11.0 per nm² at 2.49–2.67 Å, Ni–Al 3.7 per nm² at 2.52 Å, Ni–Ti 3.7 per nm² at 2.90–3.13 Å", "structure": {"cell_A": [[5.054, 0.0, 0.0], [0.0, 10.792, 0.0], [0.0, 0.0, 38.4]], "symbols": "Ti Al Al Al Ti Al Al Al Ti Al Al Al Ti Al Al Al Ti Al Al Al Ti Al Al Al Ti Al Al Al Ti Al Al Al Ti Al Al Al Ti Al Al Al Ti Al Al Al Ti Al Al Al As Ni Ni As As Ni Ni As As Ni Ni As As Ni Ni As As Ni Ni As As Ni Ni As As Ni Ni As As Ni Ni As As Ni Ni As As Ni Ni As As Ni Ni As As Ni Ni As", "substrate_atoms": 48, "positions_from_the_learned_potential_A": [[2.91, 2.7, 7.18], [2.72, 0.0, 7.07], [0.32, 1.39, 7.13], [0.32, 4.01, 7.13], [4.33, 0.0, 9.37], [4.36, 2.7, 9.43], [1.81, 4.05, 9.4], [1.81, 1.35, 9.4], [0.73, 2.7, 11.68], [0.73, 10.79, 11.68], [3.26, 1.35, 11.68], [3.26, 4.05, 11.68], [2.17, -0.0, 13.96], [2.17, 2.7, 13.96], [4.7, 4.05, 13.96], [4.7, 1.35, 13.96], [3.63, 2.71, 16.29], [3.61, 0.0, 16.26], [1.08, 1.34, 16.22], [1.12, 4.05, 16.18], [5.02, 0.0, 18.62], [0.21, 2.76, 18.45], [2.54, 4.07, 18.59], [2.52, 1.33, 18.48], [2.91, 8.1, 7.18], [2.72, 5.4, 7.07], [0.32, 6.78, 7.13], [0.32, 9.41, 7.13], [4.33, 5.4, 9.37], [4.36, 8.09, 9.43], [1.81, 9.44, 9.4], [1.81, 6.74, 9.4], [0.73, 8.09, 11.68], [0.73, 5.4, 11.68], [3.26, 6.75, 11.68], [3.26, 9.44, 11.68], [2.17, 5.4, 13.96], [2.17, 8.09, 13.96], [4.7, 9.44, 13.96], [4.7, 6.75, 13.96], [3.63, 8.09, 16.29], [3.61, 5.4, 16.2], [1.13, 6.74, 16.18], [1.08, 9.45, 16.22], [0.05, 5.4, 18.34], [0.21, 8.03, 18.44], [2.52, 9.47, 18.48], [2.54, 6.73, 18.58], [1.69, 0.0, 31.33], [0.47, 1.8, 30.27], [2.91, 1.8, 30.27], [4.22, 3.6, 29.5], [1.69, 1.8, 28.29], [0.42, 3.6, 27.34], [2.96, 3.6, 27.34], [4.22, 1.8, 26.32], [1.69, 0.0, 25.28], [0.41, 1.73, 24.29], [2.93, 1.88, 24.24], [4.38, 3.6, 23.26], [1.62, 1.8, 22.16], [0.28, 0.0, 21.48], [2.62, 0.0, 20.6], [4.24, 1.74, 20.46], [1.69, 3.6, 31.33], [0.47, 5.39, 30.27], [2.91, 5.4, 30.27], [4.22, 7.2, 29.5], [1.69, 5.4, 28.29], [0.42, 7.2, 27.34], [2.96, 7.2, 27.34], [4.22, 5.4, 26.32], [1.69, 3.6, 25.28], [0.46, 5.4, 24.31], [2.99, 5.4, 24.25], [4.38, 7.19, 23.26], [1.7, 5.4, 22.2], [0.5, 3.72, 21.0], [2.97, 3.53, 21.37], [3.97, 5.4, 20.45], [1.69, 7.2, 31.33], [0.47, 8.99, 30.27], [2.91, 9.0, 30.27], [4.22, 0.0, 29.5], [1.69, 9.0, 28.29], [0.42, 0.0, 27.34], [2.96, 0.0, 27.34], [4.22, 9.0, 26.32], [1.69, 7.2, 25.28], [0.41, 9.08, 24.29], [2.93, 8.92, 24.23], [4.02, 0.0, 23.35], [1.62, 9.0, 22.16], [0.49, 7.08, 21.0], [2.97, 7.27, 21.37], [4.24, 9.05, 20.46]], "relaxed_positions_A": [[2.91, 2.7, 7.18], [2.72, 0.0, 7.07], [0.32, 1.39, 7.13], [0.32, 4.01, 7.13], [4.33, 0.0, 9.37], [4.36, 2.7, 9.43], [1.81, 4.05, 9.4], [1.81, 1.35, 9.4], [0.73, 2.7, 11.68], [0.73, 10.79, 11.68], [3.26, 1.35, 11.68], [3.26, 4.05, 11.68], [2.17, 0.0, 13.96], [2.17, 2.7, 13.96], [4.7, 4.05, 13.96], [4.7, 1.35, 13.96], [3.65, 2.71, 16.3], [3.62, 0.0, 16.28], [1.09, 1.34, 16.22], [1.12, 4.04, 16.2], [5.02, 0.0, 18.63], [0.26, 2.74, 18.49], [2.57, 4.06, 18.57], [2.52, 1.32, 18.5], [2.91, 8.1, 7.18], [2.72, 5.4, 7.07], [0.32, 6.78, 7.13], [0.32, 9.41, 7.13], [4.33, 5.4, 9.37], [4.36, 8.09, 9.43], [1.81, 9.44, 9.4], [1.81, 6.74, 9.4], [0.73, 8.09, 11.68], [0.73, 5.4, 11.68], [3.26, 6.75, 11.68], [3.26, 9.44, 11.68], [2.17, 5.4, 13.96], [2.17, 8.09, 13.96], [4.7, 9.44, 13.96], [4.7, 6.75, 13.96], [3.65, 8.08, 16.3], [3.61, 5.4, 16.22], [1.12, 6.75, 16.2], [1.09, 9.45, 16.22], [0.07, 5.4, 18.38], [0.26, 8.05, 18.49], [2.52, 9.47, 18.5], [2.57, 6.73, 18.57], [1.62, 0.0, 31.43], [0.4, 1.8, 30.38], [2.84, 1.8, 30.38], [4.14, 3.6, 29.61], [1.62, 1.8, 28.4], [0.35, 3.6, 27.45], [2.89, 3.6, 27.45], [4.15, 1.8, 26.43], [1.62, 0.0, 25.39], [0.35, 1.76, 24.39], [2.87, 1.85, 24.33], [4.27, 3.6, 23.35], [1.57, 1.79, 22.25], [0.25, 0.0, 21.52], [2.61, 0.0, 20.64], [4.21, 1.75, 20.49], [1.62, 3.6, 31.43], [0.4, 5.39, 30.38], [2.84, 5.4, 30.38], [4.14, 7.2, 29.61], [1.62, 5.4, 28.4], [0.35, 7.2, 27.45], [2.89, 7.2, 27.45], [4.15, 5.4, 26.43], [1.62, 3.6, 25.39], [0.38, 5.4, 24.4], [2.91, 5.4, 24.34], [4.27, 7.2, 23.36], [1.64, 5.4, 22.3], [0.37, 3.72, 21.19], [2.87, 3.51, 21.41], [3.9, 5.4, 20.46], [1.62, 7.2, 31.43], [0.4, 8.99, 30.38], [2.84, 9.0, 30.38], [4.14, 0.0, 29.61], [1.62, 9.0, 28.4], [0.35, 0.0, 27.45], [2.89, 0.0, 27.45], [4.15, 9.0, 26.43], [1.62, 7.2, 25.39], [0.35, 9.04, 24.39], [2.87, 8.95, 24.33], [4.01, 0.0, 23.43], [1.57, 9.01, 22.25], [0.37, 7.07, 21.19], [2.87, 7.28, 21.41], [4.21, 9.04, 20.49]], "largest_force_eV_per_A": 0.026}, "run_times": ["structure search with the learned potential PET-MAD and D3 (96 atoms): 166 s on 16 vCPUs (AMD EPYC).", "r²SCAN+rVV10 relaxation of a slab in our DFT code, 3 runs (48 to 96 atoms): 47 to 359 s each on 16 vCPUs (Intel Xeon).", "r²SCAN+rVV10 single point of a slab in our DFT code, 3 runs (48 to 96 atoms): 66 to 194 s each on 16 vCPUs (Intel Xeon)."]}